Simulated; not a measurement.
{"formula": "LaMnCuGe2", "space_group": "I-4m2", "property": "surface energy and work function", "of": {"face": "(1 0 3)", "terminations": ["Mn, with Ge at 0.31 Å beneath it as cut", "Cu, with Ge at 0.31 Å beneath it as cut"]}, "method": {"name": "r²SCAN on a slab", "program": "dft", "known_error": "In our r²SCAN tests on four faces of Fe and Ni, work functions were 0.25 to 1.0 eV too low, and Fe's mean surface energy matched measurement; other magnets' are untested."}, "notes": ["The slab was started in the crystal's magnetic order, and no other was tried at the face.", "The surface stress is rough: in our test on one face of a metal, it went from 0.8 to 1.9 N/m with the mesh and the thickness.", "The moments are sizes, for each element's outermost atoms, however deep those lie. Each is within a sphere whose radius is about 0.4 of its atom's shortest bond, so a change in that bond at the face changes the value by that alone.", "The cut breaks 11.4 La–Ge (3.26 Å), 8.6 La–Cu (3.39 Å), 8.6 La–Mn (3.39 Å), 5.7 Mn–Cu (2.99 Å), 2.9 Cu–Ge (2.51 Å), 2.9 Ge–Ge (2.58 Å) and 2.9 Mn–Ge (2.51 Å) bonds per nm², for the two new faces together.", "The slab's two sides differ, so its energy and stress are their means, and any pair of numbers is in the order of the terminations.", "The slab is bare and stoichiometric. A learned potential (PET-OMat) chose its cut and starting positions, from which r²SCAN relaxed it, with its middle held. A reconstruction may have been missed, and no other thickness was tried.", "The remaining notes are on the crystal's structure and ground state.", "r²SCAN can give a metal moments that are too large, or that the real one lacks, and can choose the wrong order."], "values": {"mean_surface_energy_J_per_m2": 0.96, "work_function_eV": [3.53, 3.84], "mean_tensile_surface_stress_averaged_over_directions_N_per_m": 0.8, "outer_atoms_move_out_from_slab_middle_A": [{"Mn": -0.15}, {"Cu": -0.52}], "moment_within_spheres_of_topmost_atoms_μB": [{"Mn": 3.98}, {"Mn": 3.76}], "their_moment_within_spheres_in_the_crystal_μB": [{"Mn": 3.72}, {"Mn": 3.72}]}, "structure": {"cell": {"a": 4.232, "c": 10.58}, "sites": [["La", "2a", 0, 0, 0], ["Mn", "2c", 0, 0.5, 0.25], ["Cu", "2d", 0, 0.5, 0.75], ["Ge", "4e", 0, 0, 0.378]], "relaxed_in": "r²SCAN", "starting_structure": "a calculated one from the Materials Project", "slab": {"atoms": 20, "thickness_A": 10.8, "surface_cell": {"a": 4.23, "b": 8.53, "gamma": 104.4}}}, "ground_state": {"method": "r²SCAN", "program": "dft", "energy_above_hull_meV_per_atom": 20, "magnetic_order": "ferromagnetic"}, "run_times": {"this_property": ["The learned potential PET-OMat, first guess at the structure, which DFT may not use (5 atoms): 10 s on 4 vCPUs (AMD EPYC).", "The learned potential PET-OMat, screening and relaxations of candidate slabs, 3 runs (at most 96 atoms): from 26 s (1 face) to 2.9 min (13 faces) on 16 vCPUs (AMD EPYC), summing to 4.0 min.", "r²SCAN relaxation in a fixed cell, 6 runs (spin-polarised, cell with vacuum): from 37 s (10 atoms, 81 k-points, 4 steps) to 8.3 min (30 atoms, 36 k-points, 6 steps) on 16 vCPUs, summing to 14 min.", "r²SCAN single point, 12 runs (spin-polarised): from 18 s (5 atoms, 13×13×13 k-mesh) to 2.7 min (15 atoms, 169 k-points, cell with vacuum) on 16 vCPUs, summing to 19 min.", "Together these used 9.9 vCPU-hours.", "These runs were for 6 cuts of its faces together."]}}